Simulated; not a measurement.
{"formula": "GaAl7N8", "space_group": "Cm", "property": "Raman spectrum", "method": {"name": "harmonic modes at Γ, from force constants, Born charges and Raman tensors by perturbation theory in r²SCAN, with Placzek's formula for a powder's areas at 532 nm and 300 K, off resonance", "program": "The DFT code, with our own scripts for the modes, their symmetries and their areas", "known_error": "In our tests on 40 insulators, half of 110 measured Raman lines were met within 1.4%, and nine in ten within 7%; the line of largest area was the one that is measured strongest in 8 of 10 crystals (whose spectra we took from memory), and no efficiency was set against a measured one."}, "notes": ["Strongest means of largest area. Widths aren't calculated, and a narrow line may stand taller.", "Only a few kinds of bond are examined in naming a mode's motion, so it may also stretch others.", "The remaining notes are on the crystal's structure and ground state.", "The gap in r²SCAN is typically 20 to 30% too narrow, by our tests."], "structure": {"cell": {"a": 10.018, "b": 6.231, "c": 7.364, "beta": 132.88}, "sites": [["Ga", "2a", 0, 0, 0], ["Al", "2a", 0.0854, 0, 0.6667], ["Al", "2a", 0.5012, 0, 0.0005], ["Al", "2a", 0.5827, 0, 0.666], ["Al", "4b", 0.2511, 0.2502, 0.5007], ["Al", "4b", 0.3348, 0.2494, 0.1681], ["N", "2a", 0.3109, 0, 0.0007], ["N", "2a", 0.3929, 0, 0.6667], ["N", "2a", 0.8053, 0, 1], ["N", "2a", 0.8928, 0, 0.6602], ["N", "4b", 0.0613, 0.2506, 0.5007], ["N", "4b", 0.1471, 0.2547, 0.1709]], "relaxed_in": "r²SCAN", "starting_structure": "an ordered model of a disordered alloy, made by putting other elements into a structure from the Materials Project or the Crystallography Open Database and relaxing it with the learned potential PET-OMat"}, "values": {"lines_allowed_by_symmetry": 45, "strongest_line_cm-1": 611, "strongest_line_percent_of_area": 19, "strongest_line_efficiency_1e-9_per_cm_per_sr": 23, "total_efficiency_1e-9_per_cm_per_sr": 120, "lines": [{"frequency_cm-1": 192, "symmetry": "A″", "area_percent_of_strongest": 6, "kinetic_energy_and_motion": "Ga 54%, Al 29%, N 17%"}, {"frequency_cm-1": 204, "symmetry": "A′", "area_percent_of_strongest": 7, "kinetic_energy_and_motion": "Ga 54%, Al 29%, N 17%"}, {"frequency_cm-1": 213, "symmetry": "A′", "area_percent_of_strongest": 2, "kinetic_energy_and_motion": "Ga 63%, Al 24%"}, {"frequency_cm-1": 238, "symmetry": "A″", "area_percent_of_strongest": 2, "kinetic_energy_and_motion": "Al 70%, N 29%"}, {"frequency_cm-1": 265, "symmetry": "A′", "area_percent_of_strongest": 1, "kinetic_energy_and_motion": "Al 68%, N 25%"}, {"frequency_cm-1": 269, "symmetry": "A″", "area_percent_of_strongest": "<1", "kinetic_energy_and_motion": "Al 72%, N 25%"}, {"frequency_cm-1": 282, "symmetry": "A″", "area_percent_of_strongest": 1, "kinetic_energy_and_motion": "Al 76%, N 24%"}, {"frequency_cm-1": 283, "symmetry": "A′", "area_percent_of_strongest": 3, "kinetic_energy_and_motion": "Al 75%, N 24%"}, {"frequency_cm-1": 295, "symmetry": "A″", "area_percent_of_strongest": "<1", "kinetic_energy_and_motion": "Al 74%, N 24%"}, {"frequency_cm-1": 304, "symmetry": "A′", "area_percent_of_strongest": 2, "kinetic_energy_and_motion": "Al 78%, N 21%"}, {"frequency_cm-1": 306, "symmetry": "A′", "area_percent_of_strongest": "<1", "kinetic_energy_and_motion": "Al 77%, N 22%"}, {"frequency_cm-1": 306, "symmetry": "A″", "area_percent_of_strongest": "<1", "kinetic_energy_and_motion": "Al 77%, N 23%"}, {"frequency_cm-1": 339, "symmetry": "A″", "area_percent_of_strongest": "<1", "kinetic_energy_and_motion": "Al 78%, N 20%"}, {"frequency_cm-1": 393, "symmetry": "A′", "area_percent_of_strongest": 3, "kinetic_energy_and_motion": "Al 83%"}, {"frequency_cm-1": 471, "symmetry": "A′", "area_percent_of_strongest": 10, "kinetic_energy_and_motion": "Al 66%, N 21%"}, {"frequency_cm-1": 511, "symmetry": "A′", "area_percent_of_strongest": 20, "kinetic_energy_and_motion": "Al 71%, N 24%"}, {"frequency_cm-1": 514, "symmetry": "A″", "area_percent_of_strongest": 16, "kinetic_energy_and_motion": "Al 60%, N 24%, Ga 16%"}, {"frequency_cm-1": 530, "symmetry": "A′", "area_percent_of_strongest": 12, "kinetic_energy_and_motion": "Al 85%"}, {"frequency_cm-1": 562, "symmetry": "A′", "area_percent_of_strongest": 5, "kinetic_energy_and_motion": "Al 80%, N 18%"}, {"frequency_cm-1": 570, "symmetry": "A′", "area_percent_of_strongest": 1, "kinetic_energy_and_motion": "Al 91%"}, {"frequency_cm-1": 575, "symmetry": "A″", "area_percent_of_strongest": "<1", "kinetic_energy_and_motion": "Al 88%"}, {"frequency_cm-1": 611, "symmetry": "A′", "area_percent_of_strongest": 100, "kinetic_energy_and_motion": "N 67%, Al 32%; stretches Al–N"}, {"frequency_cm-1": 622, "symmetry": "A′", "area_percent_of_strongest": 41, "kinetic_energy_and_motion": "N 73%, Al 25%"}, {"frequency_cm-1": 630, "symmetry": "A″", "area_percent_of_strongest": 34, "kinetic_energy_and_motion": "N 69%, Al 29%"}, {"frequency_cm-1": 641, "symmetry": "A′", "area_percent_of_strongest": 26, "kinetic_energy_and_motion": "N 71%, Al 28%; stretches Al–N"}, {"frequency_cm-1": 657, "symmetry": "A′", "area_percent_of_strongest": 37, "kinetic_energy_and_motion": "N 71%, Al 29%; stretches Al–N"}, {"frequency_cm-1": 658, "symmetry": "A″", "area_percent_of_strongest": 13, "kinetic_energy_and_motion": "N 75%, Al 25%; stretches Al–N"}, {"frequency_cm-1": 661, "symmetry": "A″", "area_percent_of_strongest": 29, "kinetic_energy_and_motion": "N 73%, Al 27%; stretches Al–N"}, {"frequency_cm-1": 662, "symmetry": "A′", "area_percent_of_strongest": 20, "kinetic_energy_and_motion": "N 69%, Al 31%; stretches Al–N"}, {"frequency_cm-1": 665, "symmetry": "A″", "area_percent_of_strongest": 20, "kinetic_energy_and_motion": "N 72%, Al 28%; stretches Al–N"}, {"frequency_cm-1": 668, "symmetry": "A′", "area_percent_of_strongest": 13, "kinetic_energy_and_motion": "N 75%, Al 25%; stretches Al–N"}, {"frequency_cm-1": 672, "symmetry": "A′", "area_percent_of_strongest": 12, "kinetic_energy_and_motion": "N 71%, Al 29%; stretches Al–N"}, {"frequency_cm-1": 673, "symmetry": "A″", "area_percent_of_strongest": 9, "kinetic_energy_and_motion": "N 69%, Al 31%; stretches Al–N"}, {"frequency_cm-1": 676, "symmetry": "A′", "area_percent_of_strongest": 7, "kinetic_energy_and_motion": "N 69%, Al 31%; stretches Al–N"}, {"frequency_cm-1": 678, "symmetry": "A″", "area_percent_of_strongest": 11, "kinetic_energy_and_motion": "N 71%, Al 29%; stretches Al–N"}, {"frequency_cm-1": 684, "symmetry": "A″", "area_percent_of_strongest": "<1", "kinetic_energy_and_motion": "N 77%, Al 23%; stretches Al–N"}, {"frequency_cm-1": 685, "symmetry": "A′", "area_percent_of_strongest": 5, "kinetic_energy_and_motion": "N 82%, Al 18%; stretches Al–N"}, {"frequency_cm-1": 685, "symmetry": "A″", "area_percent_of_strongest": 2, "kinetic_energy_and_motion": "N 69%, Al 31%; stretches Al–N"}, {"frequency_cm-1": 726, "symmetry": "A′", "area_percent_of_strongest": 35, "kinetic_energy_and_motion": "N 96%; stretches Ga–N"}, {"frequency_cm-1": 734, "symmetry": "A′", "area_percent_of_strongest": "<1", "kinetic_energy_and_motion": "N 95%; stretches Al–N"}, {"frequency_cm-1": 735, "symmetry": "A′", "area_percent_of_strongest": "<1", "kinetic_energy_and_motion": "N 99%; stretches Al–N"}, {"frequency_cm-1": 736, "symmetry": "A″", "area_percent_of_strongest": "<1", "kinetic_energy_and_motion": "N 98%; stretches Al–N"}, {"frequency_cm-1": 736, "symmetry": "A′", "area_percent_of_strongest": 2, "kinetic_energy_and_motion": "N 92%; stretches Al–N"}, {"frequency_cm-1": 740, "symmetry": "A″", "area_percent_of_strongest": "<1", "kinetic_energy_and_motion": "N 98%; stretches Al–N"}, {"frequency_cm-1": 755, "symmetry": "A′", "area_percent_of_strongest": 1, "kinetic_energy_and_motion": "N 93%; stretches Al–N"}], "optical_modes_by_where_symmetry_allows_them": {"Raman and infrared": "26A′ + 19A″"}, "mean_electronic_permittivity": 4.34}, "ground_state": {"method": "r²SCAN", "program": "dft", "energy_above_hull_meV_per_atom": 3, "magnetic_order": "none"}, "notes_on_the_results": {"notes": ["In the vibration at 611 cm⁻¹, with the largest move of an atom taken as 0.1 Å, the first-order changes of length include −0.06 to +0.11 Å for Al–N (1.88 to 1.91 Å long, and changing most at 1.90) and −0.10 to +0.11 Å for Ga–N (1.94 to 1.95 Å long).", "Polar modes are given at their transverse frequencies, with only the Raman area that is scattered within about 15 cm⁻¹ of those. Their longitudinal and oblique waves scatter at other frequencies, up to 904 cm⁻¹, and are left out of the lines, the total and the shares.", "A separate calculation of its harmonic spectrum, by frozen waves, found no imaginary mode at its own wavevectors."]}, "run_times": {"this_property": ["r²SCAN DFPT Γ-point phonons, permittivity and Born charges with their ground state (16 atoms, 63 k-points, further k-points of its own for the field's response): 81 s on 4 vCPUs (Intel Xeon 6975P-C).", "r²SCAN DFPT Raman tensors and χ⁽²⁾ with their ground state (16 atoms, 3×3×3 k-mesh, 4×4×4 k-mesh for the density and further k-points of its own for the field's response): 6 s on one H100 GPU.", "Together these used 5.4 vCPU-minutes and 6 s of an H100."]}}